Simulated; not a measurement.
{"formula": "TaSeO5", "space_group": "P1", "property": "Seebeck coefficient against doping and temperature", "of": {"carriers": "holes"}, "method": {"name": "Boltzmann equation at a constant relaxation time, on r²SCAN's bands with spin–orbit coupling", "program": "The DFT code and BoltzTraP2 26.3.1", "known_error": "In our only tests with gaps over 1 eV in r²SCAN, on three oxides and TiCoSb, whose gaps reach 2.2 eV, it fell short of all 14 measured coefficients, typically by a third."}, "notes": ["BoltzTraP2 interpolated the bands from 301 k-points that symmetry leaves distinct, and misses further points near the edges by about 1 meV.", "Each mass is that of one parabolic band with as many holes and the same conductivity or Seebeck coefficient.", "The values without an axis are for grains of all orientations side by side. In so low a symmetry the axes are the conductivity's principal ones, which are found anew at each doping and temperature.", "While one sign of carrier conducts, the coefficient depends on how the relaxation time changes with energy, and not on its length. The second set of values has scattering in proportion to the density of states, which in doped crystals missed measurements by more, nearly always falling short, and sometimes had the wrong sign.", "Doping only moves the Fermi level in the static crystal's bands, which is crude at 10²¹ per cm³. Phonon drag and polarons are left out, and whether the crystal can be so doped or so heated isn't calculated.", "The remaining notes are on the crystal's structure and ground state.", "In a wide-gap oxide of Ti, V, Nb, Ta, Mo or W, the gap in r²SCAN is typically 0 to 15% below the measured edge of absorption, by our tests."], "caution": "Some of these results are doubtful; see the notes after them.", "values": {"net_doping_per_cm3": [1e+18, 1e+19, 1e+20, 1e+21], "seebeck_coefficient_microvolt_per_K": {"300 K": [739, 540, 343, 148], "600 K": [780, 581, 382, 180], "900 K": [798, 600, 401, 199]}, "seebeck_coefficient_with_scattering_by_density_of_states_microvolt_per_K": {"300 K": [685, 487, 292, 120], "600 K": [770, 572, 374, 181], "900 K": [805, 606, 408, 211]}, "seebeck_coefficient_by_axis_microvolt_per_K": {"best conducting": {"300 K": [739, 541, 343, 144], "600 K": [772, 574, 375, 171], "900 K": [787, 588, 389, 185]}, "second": {"300 K": [749, 550, 353, 164], "600 K": [799, 600, 402, 201], "900 K": [818, 620, 421, 219]}, "third": {"300 K": [720, 521, 324, 127], "600 K": [765, 566, 368, 166], "900 K": [792, 593, 395, 194]}}, "conductivity_over_relaxation_time_1e18_per_ohm_m_s": {"300 K": [0.0037, 0.037, 0.37, 3.2], "600 K": [0.0025, 0.025, 0.25, 2.2], "900 K": [0.0019, 0.018, 0.18, 1.7]}, "conductivity_over_relaxation_time_by_axis_1e18_per_ohm_m_s": {"best conducting": {"300 K": [0.0063, 0.063, 0.62, 5.6], "600 K": [0.0041, 0.041, 0.4, 3.6], "900 K": [0.0029, 0.029, 0.29, 2.6]}, "second": {"300 K": [0.0031, 0.031, 0.31, 2.8], "600 K": [0.0024, 0.024, 0.23, 2.2], "900 K": [0.0019, 0.019, 0.19, 1.8]}, "third": {"300 K": [0.0018, 0.018, 0.17, 1.4], "600 K": [0.001, 0.01, 0.1, 0.86], "900 K": [0.00072, 0.0072, 0.071, 0.63]}}, "fermi_level_below_the_valence_band_top_eV": {"300 K": [-0.16, -0.1, -0.04, 0.03], "600 K": [-0.38, -0.26, -0.14, -0.01], "900 K": [-0.61, -0.43, -0.25, -0.06]}, "conductivity_mass_in_electron_masses": {"300 K": [7.6, 7.6, 7.7, 8.7], "600 K": [11, 11, 11, 13], "900 K": [15, 15, 15, 17]}, "seebeck_mass_in_electron_masses": {"300 K": [6.7, 6.7, 6.6, 6.0], "600 K": [4.6, 4.6, 4.5, 4.0], "900 K": [3.5, 3.5, 3.5, 3.2]}, "highest_power_factor_over_relaxation_time_1e10_W_per_m_K2_s": {"300 K": 7.5, "600 K": 7.3, "900 K": 6.6}, "doping_at_that_power_factor_per_cm3": {"300 K": 6e+20, "600 K": 8e+20, "900 K": 1e+21}, "seebeck_coefficient_at_that_power_factor_microvolt_per_K": {"300 K": 186, "600 K": 198, "900 K": 199}, "gap_of_these_bands_eV": 3.59}, "structure": {"cell": {"a": 5.283, "b": 6.853, "c": 7.199, "alpha": 104.32, "beta": 111.78, "gamma": 104.52}, "sites": [["Ta", "1a", 0, 0, 0], ["Ta", "1a", 0.4033, 0.5065, 0.5097], ["Se", "1a", 0.4036, 0.1203, 0.7352], ["Se", "1a", 0.5758, 0.8408, 0.2468], ["O", "1a", 0.1109, 0.5727, 0.5155], ["O", "1a", 0.2239, 0.1607, 0.8874], ["O", "1a", 0.229, 0.2152, 0.2868], ["O", "1a", 0.272, 0.833, 0.0527], ["O", "1a", 0.5104, 0.3721, 0.7348], ["O", "1a", 0.4649, 0.6073, 0.276], ["O", "1a", 0.7304, 0.053, 0.4652], ["O", "1a", 0.7217, 0.1501, 0.9455], ["O", "1a", 0.7427, 0.7656, 0.7288], ["O", "1a", 0.789, 0.8129, 0.1313]], "relaxed_in": "r²SCAN", "starting_structure": "a calculated one from the Alexandria database"}, "ground_state": {"method": "r²SCAN", "program": "dft", "energy_above_hull_meV_per_atom": 88, "magnetic_order": "none"}, "notes_on_the_results": {"notes": ["The holes are so heavy that they may hop rather than move in bands, which the calculation assumes.", "The bands have a gap of 3.59 eV, against a gap of 3.66 eV without spin–orbit coupling.", "Within 0.3 eV of their top, the valence bands have maxima at the zone-boundary point k = (0.5, 0, −0.5) (one valley) and at the zone-boundary point k = (−0.5, 0.5, 0.5) (one valley, 0.26 eV lower). Here k is in the reciprocal axes of the conventional cell. Valleys with a barrier of under 15 meV between them count as one.", "The highest power factor is sought among the dopings of 10¹⁷ to 10²¹ per cm³ that give the coefficient the carriers' own sign, and leave the Fermi level within 0.5 eV of the gap. At 900 K it is still rising at one of those limits."]}, "run_times": {"this_property": ["r²SCAN+SOC single point with band energies, 3 runs (14 atoms, 48 k-points): from 16 s (bands at 7 k-points) to 64 s (bands at 228 k-points) on 16 vCPUs (Intel Xeon), summing to 2.1 min.", "BoltzTraP2, band interpolation and Boltzmann transport (14 atoms, 24 bands, 301 irreducible k-points): 21 s on 4 vCPUs (Intel Xeon).", "BoltzTraP2, band interpolation and search for valleys (14 atoms, 24 bands, 301 irreducible k-points): 4 s on 4 vCPUs (Intel Xeon).", "Together these used 35 vCPU-minutes."]}}